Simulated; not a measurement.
{"formula": "Ba2Cu4Sb3As", "space_group": "P-4m2", "property": "electric field gradients and quadrupole couplings", "method": {"name": "r²SCAN", "program": "dft", "known_error": "In our tests on 74 crystals, 83 quadrupole couplings of various elements lay typically 10% from the measured ones, and within 25% four times in five, though small ones can be far off."}, "notes": ["The gradients are for atoms at rest. Vzz is the tensor's principal value of largest size. A coupling is the size of eQVzz/h, for the isotope's tabulated quadrupole moment Q (Stone, IAEA, INDC(NDS)-0833, 2021). A site's number counts its element's sites in the structure's order.", "Spin–orbit coupling is left out, which can move the gradients at and beside Sb. In our tests it moved some heavy elements' by next to nothing, and Bi's in Bi₂Se₃ by over half."], "caution": "Some of these results are doubtful; see the notes after them.", "values": {"sites": {"Ba": {"Vzz_1e21_V_per_m2": 1.77, "asymmetry": 0.31, "isotope": "137Ba", "quadrupole_coupling_size_MHz": 10.1, "highest_NQR_line_MHz": 5.12}, "Cu1": {"Vzz_1e21_V_per_m2": -0.09, "asymmetry": 0.0, "Vzz_axis": "along c", "isotope": "63Cu", "quadrupole_coupling_size_MHz": 0.457, "highest_NQR_line_MHz": 0.229}, "Cu2": {"Vzz_1e21_V_per_m2": -0.04, "asymmetry": 0.0, "Vzz_axis": "along c", "isotope": "63Cu", "quadrupole_coupling_size_MHz": 0.228, "highest_NQR_line_MHz": 0.114}, "Cu3": {"Vzz_1e21_V_per_m2": -1.36, "asymmetry": 0.19, "Vzz_axis": "along c (towards a neighbouring Sb)", "isotope": "63Cu", "quadrupole_coupling_size_MHz": 7.25, "highest_NQR_line_MHz": 3.65}, "Sb1": {"Vzz_1e21_V_per_m2": -29.4, "asymmetry": 0.0, "isotope": "121Sb", "quadrupole_coupling_size_MHz": 386, "highest_NQR_line_MHz": 116}, "Sb2": {"Vzz_1e21_V_per_m2": 4.07, "asymmetry": 0.27, "isotope": "121Sb", "quadrupole_coupling_size_MHz": 53.5, "highest_NQR_line_MHz": 15.8}, "As": {"Vzz_1e21_V_per_m2": -20.9, "asymmetry": 0.0, "isotope": "75As", "quadrupole_coupling_size_MHz": 157, "highest_NQR_line_MHz": 78.7}}}, "structure": {"cell": {"a": 4.644, "c": 10.549}, "sites": [["Ba", "2g", 0, 0.5, 0.2486], ["Cu", "1a", 0, 0, 0], ["Cu", "1b", 0.5, 0.5, 0], ["Cu", "2g", 0, 0.5, 0.6165], ["Sb", "1c", 0.5, 0.5, 0.5], ["Sb", "2g", 0, 0.5, 0.8715], ["As", "1d", 0, 0, 0.5]], "relaxed_in": "r²SCAN", "starting_structure": "a calculated one from the Alexandria database"}, "ground_state": {"method": "r²SCAN", "program": "dft", "energy_above_hull_meV_per_atom": 16, "magnetic_order": "none"}, "notes_on_the_results": {"notes": ["At Cu1, a coarser mesh of k-points changes the gradient by 45%.", "At Cu2, a coarser mesh of k-points changes the gradient by 87%.", "By Löwdin's projections, Cu1's d orbitals hold 9.78 electrons, and dxy + dx²−y² − (dxz + dyz)/2 − dz² is 0.00, with z along the axis of Vzz; Cu2's d orbitals hold 9.78 electrons, and dxy + dx²−y² − (dxz + dyz)/2 − dz² is 0.00, with z along the axis of Vzz; Cu3's d orbitals hold 9.73 electrons, and dxy + dx²−y² − (dxz + dyz)/2 − dz² is −0.02, with z along the axis of Vzz. These counts move charge from anions to cations, so they compare only between sites with like neighbours, and to about 0.03 electron. A positive imbalance makes Vzz more positive, but uneven p orbitals, which aren't counted, often outweigh it.", "At Ba, Sb1, Sb2 and As, a coarser mesh of k-points may change the gradient by up to a quarter, or by 0.04 × 10²¹ V/m² where it is small."]}, "run_times": {"this_property": ["r²SCAN single point with electric field gradients (10 atoms, 1,690 k-points): 42 s on 16 vCPUs (AMD EPYC).", "r²SCAN single point with electric field gradients (10 atoms, 784 k-points): 96 s on 4 vCPUs (AMD EPYC).", "r²SCAN single point (10 atoms, 384 k-points): 77 s on 4 vCPUs (AMD EPYC).", "Together these used 23 vCPU-minutes."]}}